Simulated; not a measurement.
{"formula": "Ba2SbCl", "space_group": "Pnma", "property": "relaxed structure and formation energy", "method": {"name": "r²SCAN+rVV10", "program": "our DFT code"}, "notes": ["A learned potential took the relaxation's first steps, and DFT finished it. No distortion of lower symmetry was looked for, except any that an order of spins or orbitals brings, so the crystal may be unstable against one.", "The values with spin–orbit coupling rest on a further run, with no atom moved. All the others leave it out.", "The hull is built from a list of measured and predicted phases of these elements, in the same method. Most of those were relaxed by a learned potential and then loosely by DFT, which in a few left the potential's cell as it was.", "A label such as Ba1 counts that element's sites, in the structure's order.", "The formation energy is relative to bcc Ba, rhombohedral Sb and Cl₂ molecules.", "Without spin–orbit coupling, a narrow gap in r²SCAN+rVV10 of a compound of Sb, Te, Hg or Tl can be too wide as well as too narrow."], "structure": {"cell": {"a": 8.238, "b": 4.78, "c": 15.899}, "sites": [["Ba", "4c", 0.1508, 0.25, 0.245], ["Ba", "4c", 0.2683, 0.25, 0.4993], ["Sb", "4c", 0.0946, 0.25, 0.8556], ["Cl", "4c", 0.415, 0.25, 0.0957]], "relaxed_in": "r²SCAN+rVV10", "before_relaxation": {"source": "a guess, made by putting other elements into another crystal's structure, and relaxing or resizing it with learned potentials", "space_group": "Pnma", "cell": {"a": 8.293, "b": 4.783, "c": 15.988}, "sites": [["Ba", "4c", 0.1544, 0.25, 0.2436], ["Ba", "4c", 0.2724, 0.25, 0.4982], ["Sb", "4c", 0.0917, 0.25, 0.8561], ["Cl", "4c", 0.4177, 0.25, 0.0969]]}}, "values": {"formation_energy_eV_per_atom": -1.98, "energy_above_hull_meV_per_atom": 24, "cohesive_energy_eV_per_atom": 4.12, "band_gap_eV": 0.86, "gap_is_direct": true, "least_direct_gap_eV": 0.86, "density_g_per_cm3": 4.58, "volume_Å3_per_atom": 39.13, "magnetic_order": "none", "formation_energy_with_spin_orbit_eV_per_atom": -1.981, "band_gap_with_spin_orbit_eV": 0.81, "least_direct_gap_with_spin_orbit_eV": 0.81, "dimensions_of_bonding": 3, "is_polar": false, "nearest_neighbours_Å": {"Ba–Cl": 3.19, "Ba–Sb": 3.49}, "neighbours": {"Ba1": "2 Cl at 3.19 and 3.22 Å and 4 Sb (2 at 3.52 and 2 at 3.63 Å)", "Ba2": "3 Cl (2 at 3.22 and 1 at 3.28 Å) and 3 Sb (2 at 3.49 and 1 at 3.54 Å)", "Sb": "7 Ba at 3.49 to 3.63 Å", "Cl": "5 Ba (1 at 3.19, 3 at 3.22 and 1 at 3.28 Å)"}, "lowest_mixture_of_other_formulas": [{"formula": "Ba5Sb3Cl", "space_group": "P6_3/mcm", "share_of_atoms": 0.75, "formation_energy_eV_per_atom": -1.661, "structure_is_by_analogy": true}, {"formula": "BaCl2", "space_group": "Pnma", "share_of_atoms": 0.25, "formation_energy_eV_per_atom": -3.03, "structure_is_from": "the Materials Project"}], "energy_above_that_mixture_meV_per_atom": 24}, "notes_on_the_results": {"notes": ["Through its 2 Cl, Ba1 shares corners with 8 Ba (Ba–Cl–Ba 80 to 160°). Through its 3 Cl, Ba2 shares edges with 2 Ba, and corners with 8 Ba (Ba–Cl–Ba 80 to 160°). That count leaves out Sb.", "An estimate puts this formula's other structure higher. It rests on a stored DFT result in VASP's r²SCAN+rVV10, shifted by a fit to the scale of our DFT code's r²SCAN+rVV10. Only the shift depends on a structure that a learned potential relaxed. The nearest is in space group R-3m, and is estimated to lie about 55 meV per atom higher.", "The relaxed crystal is itself among the listed phases, one built by analogy with a form of La₂SbCl.", "No moments survive from a start with parallel spins.", "The band gap is direct, at Γ."], "on_the_method": {"known_error": "On compounds with a large volume per atom in our tests, it missed measured formation enthalpies by 0.06 eV per atom and volumes by 1.7% on average. Its competing phases and elements may have used any of our builds. Put on one zero, their energies agreed within 0.13 meV per atom in nine of ten, but about one magnetic run in fifty ended in another state."}}, "run_times": {"relaxation_and_ground_state": ["The learned potential PET-MAD, first guess at the structure, which DFT may not use (16 atoms): 12 s on 4 vCPUs (AMD EPYC).", "Our DFT code, r²SCAN+rVV10 single point, 2 runs (16 atoms): 15 s (24 k-points) and 18 s (16 k-points, spin-polarised) on 4 vCPUs.", "Our DFT code, r²SCAN+rVV10 relaxation, 2 runs (16 atoms): 13 s (30 k-points, 6 steps) and 16 s (64 k-points, 2 steps) on 16 vCPUs (Intel Xeon).", "Our DFT code, r²SCAN+rVV10 single point with band energies, 2 runs (16 atoms, 48 k-points): 13 s (bands at 66 k-points) and 13 s (bands at 4 k-points) on 16 vCPUs.", "Our DFT code, r²SCAN+rVV10+SOC single point with band energies (16 atoms, 24 k-points, bands at 12 k-points): 25 s on 16 vCPUs (Intel Xeon).", "Together these used 24 vCPU-minutes."]}}